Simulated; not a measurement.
{"formula": "Cu3PS4", "space_group": "I-42m", "property": "Seebeck coefficient against doping and temperature", "of": {"carriers": "electrons"}, "method": {"name": "Boltzmann equation at a constant relaxation time, on HSE06's bands with spin–orbit coupling, as our own script fitted them to its levels and r²SCAN's", "program": "The DFT code and BoltzTraP2 26.3.1", "known_error": "In our only tests with gaps over 1 eV in r²SCAN, on three oxides and TiCoSb, whose gaps reach 2.2 eV, it fell short of all 14 measured coefficients, typically by a third."}, "notes": ["BoltzTraP2 interpolated the bands from 325 k-points that symmetry leaves distinct, and misses further points near the edges by about 1 meV.", "Each mass is that of one parabolic band with as many electrons and the same conductivity or Seebeck coefficient.", "The values without an axis are for grains of all orientations side by side.", "While one sign of carrier conducts, the coefficient depends on how the relaxation time changes with energy, and not on its length. The second set of values has scattering in proportion to the density of states, which in doped crystals missed measurements by more, nearly always falling short, and sometimes had the wrong sign.", "Doping only moves the Fermi level in the static crystal's bands, which is crude at 10²¹ per cm³. Phonon drag and polarons are left out, and whether the crystal can be so doped or so heated isn't calculated.", "The remaining notes are on the crystal's structure and ground state.", "r²SCAN puts Cu's and Ag's filled d levels too high, so such a compound's gap is typically 0.6 to 1.1 eV too narrow, and can close."], "caution": "Some of these results are doubtful; see the notes after them.", "values": {"net_doping_per_cm3": [1e+18, 1e+19, 1e+20, 1e+21], "seebeck_coefficient_microvolt_per_K": {"300 K": [-499, -304, -133, -47], "600 K": [-607, -410, -223, -100], "900 K": [-681, -483, -292, -140]}, "seebeck_coefficient_with_scattering_by_density_of_states_microvolt_per_K": {"300 K": [-435, -241, -76, -7], "600 K": [-530, -333, -147, -32], "900 K": [-593, -395, -204, -64]}, "seebeck_coefficient_by_axis_microvolt_per_K": {"a": {"300 K": [-502, -308, -138, -49], "600 K": [-614, -417, -230, -102], "900 K": [-687, -489, -297, -141]}, "c": {"300 K": [-480, -284, -103, -6], "600 K": [-555, -357, -165, -69], "900 K": [-621, -423, -232, -124]}}, "conductivity_over_relaxation_time_1e18_per_ohm_m_s": {"300 K": [0.042, 0.42, 3.8, 24], "600 K": [0.035, 0.35, 3.3, 24], "900 K": [0.03, 0.29, 2.8, 24]}, "conductivity_over_relaxation_time_by_axis_1e18_per_ohm_m_s": {"a": {"300 K": [0.054, 0.53, 5.0, 35], "600 K": [0.046, 0.46, 4.4, 35], "900 K": [0.04, 0.4, 3.9, 34]}, "c": {"300 K": [0.02, 0.2, 1.6, 2.8], "600 K": [0.013, 0.12, 1.1, 3.4], "900 K": [0.0082, 0.081, 0.72, 3.8]}}, "fermi_level_above_the_conduction_band_bottom_eV": {"300 K": [-0.08, -0.02, 0.06, 0.24], "600 K": [-0.23, -0.11, 0.02, 0.23], "900 K": [-0.41, -0.23, -0.05, 0.2]}, "conductivity_mass_in_electron_masses": {"300 K": [0.66, 0.67, 0.73, 1.2], "600 K": [0.81, 0.81, 0.86, 1.2], "900 K": [0.95, 0.96, 0.99, 1.2]}, "seebeck_mass_in_electron_masses": {"300 K": [1.0, 1.1, 1.1, 1.6], "600 K": [1.2, 1.2, 1.3, 1.8], "900 K": [1.4, 1.4, 1.5, 1.9]}, "highest_power_factor_over_relaxation_time_1e10_W_per_m_K2_s": {"300 K": 6.8, "600 K": 24, "900 K": 47}, "doping_at_that_power_factor_per_cm3": {"300 K": 1e+20, "600 K": 1e+21, "900 K": 1e+21}, "seebeck_coefficient_at_that_power_factor_microvolt_per_K": {"300 K": -131, "600 K": -100, "900 K": -140}, "gap_of_these_bands_eV": 2.11}, "structure": {"cell": {"a": 5.188, "c": 10.201}, "sites": [["Cu", "2a", 0, 0, 0], ["Cu", "4d", 0, 0.5, 0.25], ["P", "2b", 0, 0, 0.5], ["S", "8i", 0.232, 0.232, 0.3805]], "relaxed_in": "r²SCAN", "starting_structure": "a calculated one from the Open Quantum Materials Database"}, "ground_state": {"method": "r²SCAN", "program": "dft", "energy_above_hull_meV_per_atom": 6, "magnetic_order": "none"}, "notes_on_the_results": {"notes": ["The bands are r²SCAN's, corrected by a fit to HSE06's own levels at 49 k-points. Near the edges the fit misses a point that is left out of it by about 2 meV, on average.", "The bands have a gap of 2.11 eV, against a gap of 1.23 eV in r²SCAN with spin–orbit coupling.", "Within 0.3 eV of their bottom, the conduction bands have minima at the zone-boundary point k = (0.5, 0.5, 0) (2 valleys) and at Γ (one valley, 0.20 eV higher). Here k is in the reciprocal axes of the conventional cell. Valleys with a barrier of under 15 meV between them count as one.", "The highest power factor is sought among the dopings of 10¹⁷ to 10²¹ per cm³ that give the coefficient the carriers' own sign, and leave the Fermi level within 0.5 eV of the gap. At 600 and 900 K it is still rising at one of those limits.", "The remaining notes are on the crystal's structure and ground state.", "The crystal lies 6 meV per atom above another structure of this formula, a measured one (COD 8104123) in space group Pmn2_1."]}, "run_times": {"this_property": ["r²SCAN+SOC single point with band energies, 4 runs (8 atoms, 75 k-points): from 10 s (bands at 30 k-points) to 27 s (bands at 163 k-points) on 16 vCPUs (AMD EPYC), summing to 74 s.", "r²SCAN+SOC single point with band energies, 2 runs (8 atoms, 75 k-points): 16 s (bands at 8 k-points) and 16 s (bands at 11 k-points) on 4 vCPUs (AMD EPYC).", "Gaussian-process model of a hybrid's correction to the bands, 3 runs: 1 to 3 s each on 4 vCPUs (AMD EPYC), summing to 6 s.", "HSE06+SOC single point with band energies, 2 runs (8 atoms, 32 k-points, light settings): 63 s (bands at 18 k-points) and 79 s (bands at 23 k-points) on 16 vCPUs (AMD EPYC).", "BoltzTraP2, band interpolation and Boltzmann transport (8 atoms, 14 bands, 325 irreducible k-points): 6 s on 4 vCPUs (AMD EPYC).", "BoltzTraP2, band interpolation and search for valleys (8 atoms, 14 bands, 325 irreducible k-points): 3 s on 4 vCPUs (AMD EPYC).", "Together these used 61 vCPU-minutes."]}}